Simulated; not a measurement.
{"material": "amorphous Sn₅₁Zn₃₅In₁₄ oxide", "nominal_atomic_percent": {"In": 5.43, "O": 61.24, "Sn": 19.77, "Zn": 13.57}, "how_its_cells_were_made": "The learned potential PET-MAD-S 1.6 cooled 6 melts of about 102 atoms (starting temperature 3300 to 3700 K) at 73 to 82 K/ps, with its pressure corrected to DFT's, to 45% of their starting temperature, and then to 300 K in a few ps. VASP, in r²SCAN+rVV10 without spin, then relaxed each glass's atoms and volume at 0 K. Springs kept the hot anions from pairing. So fast a quench leaves more disorder than a real glass has, and the composition may really crystallise or unmix.", "cell": "Number 2 of 6. One cell's values scatter about the glass's.", "atoms_in_the_cell": {"In": 6, "O": 63, "Sn": 20, "Zn": 14}, "structure": {"method": "A learned potential's quench, last relaxed in r²SCAN+rVV10 by our DFT code.", "cubic_cell_side_angstrom": 10.812, "positions_angstrom": {"In": [[3.59, 5.42, 2.64], [10.79, 1.83, 8.77], [2.98, 2.3, 7.73], [8.38, 1.06, 5.4], [0.23, 3.37, 5.56], [10.3, 5.49, 8.44]], "O": [[1.76, 2.88, 9.38], [4.14, 4.13, 7.67], [8.12, 8.6, 7.49], [5.95, 6.98, 5.39], [9.57, 3.53, 8.63], [10.72, 10.52, 1.57], [3.55, 7.17, 1.19], [4.48, 3.04, 10.53], [9.34, 0.78, 9.89], [8.59, 6.27, 9.59], [0.53, 7.41, 7.56], [6.54, 2.03, 6.51], [10.81, 3.37, 3.29], [1.33, 0.14, 9.29], [2.88, 7.7, 8.85], [5.47, 9.16, 2.37], [3.88, 1.43, 5.98], [5.96, 5.84, 0.12], [10.57, 5.61, 4.67], [9.32, 5.29, 1.4], [10.5, 7.49, 2.14], [1.01, 4.74, 7.16], [10.31, 0.86, 4.56], [8.17, 10.11, 2.59], [5.61, 6.3, 8.18], [4.73, 0.99, 3.33], [6.73, 10.45, 5.32], [1.57, 1.69, 1.12], [1.94, 6.34, 3.5], [3.14, 5.25, 9.87], [6.68, 10.78, 8.59], [6.93, 4.6, 6.48], [9.04, 6.25, 6.9], [8.9, 1.13, 7.44], [1.03, 1.68, 6.83], [3.71, 10.77, 0.59], [8.91, 9.12, 10.44], [7.82, 4.76, 3.68], [9.02, 3.24, 5.83], [2.21, 3.68, 5.03], [8.55, 8.03, 4.84], [1.67, 5.01, 1.24], [7.64, 7.41, 1.49], [1.15, 8.68, 10.47], [4.27, 0.79, 8.54], [3.54, 8.82, 4.2], [2.0, 0.87, 3.9], [0.44, 8.95, 4.9], [5.49, 6.33, 2.65], [6.73, 3.47, 9.21], [5.04, 9.17, 6.96], [6.72, 0.67, 0.53], [0.3, 6.3, 10.21], [7.39, 1.9, 3.82], [6.86, 3.55, 1.61], [10.42, 9.84, 7.38], [5.47, 8.8, 10.15], [2.1, 9.44, 2.07], [3.43, 3.38, 2.34], [4.79, 4.15, 4.6], [9.38, 1.86, 1.61], [3.3, 6.45, 6.27], [2.31, 9.82, 6.81]], "Sn": [[8.63, 10.22, 8.57], [8.8, 0.06, 0.87], [1.02, 10.8, 5.61], [5.12, 4.68, 9.47], [1.32, 9.07, 8.42], [2.15, 6.85, 10.66], [7.26, 5.42, 1.86], [0.25, 1.44, 2.68], [9.45, 7.18, 0.3], [5.28, 0.01, 10.11], [1.6, 10.51, 0.42], [7.89, 3.09, 7.6], [5.09, 5.39, 6.26], [5.45, 0.37, 6.86], [3.74, 10.22, 2.72], [0.13, 5.37, 2.68], [3.54, 2.45, 4.21], [9.91, 8.03, 6.28], [5.55, 7.67, 0.97], [2.59, 3.31, 0.39]], "Zn": [[6.6, 3.41, 4.72], [6.52, 2.56, 0.11], [8.48, 3.07, 2.71], [6.89, 8.59, 5.9], [8.96, 8.45, 3.05], [1.7, 5.69, 5.38], [5.21, 7.84, 3.91], [8.6, 5.37, 5.28], [7.52, 6.76, 8.12], [1.35, 8.22, 3.33], [4.77, 8.05, 8.5], [6.59, 0.21, 3.23], [2.55, 5.59, 7.96], [3.44, 8.43, 6.06]]}}, "density": {"method": "The volume that VASP's r²SCAN+rVV10 gave after the learned potential's quench.", "known_error": "It was 4% from the measured density (root mean square) in 45 oxide glasses and dense films.", "g_per_cm3": 6.55}, "thermal_conductivity": {"method": "Calculated by the harmonic theory of Allen and Feldman, in r²SCAN+rVV10 without spin, by our plane-wave PAW DFT code. That relaxed the cell's atoms again at its volume, to 0.003 eV/Å, and found its force constants by perturbation theory, at 500 eV and Γ. They were interpolated to 4×4×4 wavevectors, with the long-ranged forces of the Born charges. A mode's diffusivity sums its couplings to the others by the heat flux, and we gave that sum's delta function a Gaussian's standard deviation of 0.99 meV, which is four spacings of the lower half of the modes. The modes have Bose–Einstein statistics, and the structure is frozen at every temperature. Anharmonicity, the long free paths of sound waves, any electrons' heat and a film's interfaces are left out.", "known_error": "It usually reads low, and it failed its check on films. For about 55 bulk oxide glasses at room temperature, it gave a median 0.8 of the measured value, and 0.65 to 1.1 for eight in ten. About a quarter of those were measured as diffusivities, which we multiplied by our own heat capacities. For 19 oxide and nitride films the median was 0.8 too, but that range was 0.5 to 1.6, and it predicted the changes between one laboratory's films no better than assuming none. In–Zn and In–Ga–Zn oxides read 0.45 to 0.75, and no oxide of Hf or Zr could be checked. Other temperatures are nearly unchecked, and the cold values can be much lower still, as Si₃N₄'s was at 100 K.", "at_300_k_w_per_m_k": 0.85, "along_x_y_and_z_at_300_k_w_per_m_k": [0.844, 0.825, 0.88], "by_temperature_w_per_m_k": {"100 K": 0.462, "150 K": 0.617, "200 K": 0.724, "250 K": 0.798, "300 K": 0.85, "400 K": 0.912, "500 K": 0.946, "600 K": 0.966}}, "dielectric_response": {"method": "Perturbation theory in r²SCAN+rVV10 by our DFT code, on a shifted 2×2×2 mesh, with the ions' part from the harmonic modes at Γ. One soft mode can dominate that part in a cell.", "known_error": "These weren't themselves checked against measurements. In 356 oxide cells both constants were a median 2% above those of a method in VASP, whose static constant erred by about 25% against measured oxides. That one was 1.6 to 1.8 times too high for five of nine films with much La or Zr, and only 0.4 to 0.6 of the four highest measured constants, those of Nb₂O₅, SrTa₂O₆, LaLuO₃ and a bismuth borate.", "electronic_dielectric_constant": 4.42, "static_dielectric_constant": 17.3, "mean_born_charges_e": {"In": 3.34, "O": -2.11, "Sn": 4.08, "Zn": 2.21}}, "run_times": ["r²SCAN+rVV10 relaxation, perturbation theory with a field and Allen–Feldman sums in our DFT code (103 atoms): 695 s on 16 vCPUs (AMD EPYC)."]}